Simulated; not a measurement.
{"formula": "YTaO4", "space_group": "P2_1/c", "property": "Bader charges", "method": {"name": "r²SCAN, with Bader's analysis of the density", "program": "our DFT code", "known_error": "In our tests on over 100 crystals, our DFT code's and VASP's mean charges of an element differed by 0.01 e in the median, and by about 0.3 e at most, in perchlorates, where our DFT code's match a calculation with all the electrons."}, "notes": ["Sites are numbered by element in the order of the structure's list, and are given only where an element's atoms differ by 0.05 e or more.", "A Bader charge is not an oxidation state: in a salt it's usually smaller, and in an alloy it also counts how the atoms share the space.", "Our own script averages the atoms' charges, and gives any maximum of the density on a bond between two like atoms of a non-metal or metalloid to those atoms.", "The values leave out spin–orbit coupling.", "The remaining notes are on the crystal's structure and ground state.", "In a wide-gap oxide of Ti, V, Nb, Ta, Mo or W, the gap in r²SCAN is typically 0 to 15% below the measured edge of absorption, by our tests."], "caution": "The crystal's structure or ground state is in some doubt; see the notes after the results.", "structure": {"cell": {"a": 7.515, "b": 5.311, "c": 7.542, "beta": 98.26}, "sites": [["Y", "4e", 0.146, 0.2218, 0.3897], ["Ta", "4e", 0.336, 0.7295, 0.1856], ["O", "4e", 0.1112, 0.5127, 0.1705], ["O", "4e", 0.1743, 0.0014, 0.1195], ["O", "4e", 0.3317, 0.6278, 0.9365], ["O", "4e", 0.4336, 0.0976, 0.8097]], "relaxed_in": "r²SCAN", "starting_structure": "a calculated one from the Alexandria database"}, "values": {"mean_charges_e": {"Y": 2.29, "Ta": 3.04, "O": -1.33}, "charges_of_unlike_sites_e": {"O1": -1.38, "O2": -1.32, "O3": -1.31, "O4": -1.31}, "mean_basin_volumes_Å3": {"Y": 12.3, "Ta": 9.1, "O": 13.3}}, "ground_state": {"method": "r²SCAN", "program": "our DFT code", "energy_above_hull_meV_per_atom": 21, "magnetic_order": "none"}, "notes_on_the_results": {"notes": ["The remaining notes are on the crystal's structure and ground state.", "The crystal lies 21 meV per atom above another structure of this formula, a measured one (COD 1535553) in space group P2/c."]}, "run_times": {"this_property": ["Our DFT code, r²SCAN single point with Bader charges (24 atoms, 128 k-points): 15 s on 16 vCPUs (AMD EPYC)."]}}